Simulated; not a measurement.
{"formula": "BaCo4As12", "space_group": "Im-3", "property": "magnetic ground state among collinear orders", "method": {"name": "r²SCAN", "program": "dft", "known_error": "On metals of V to Ni other than oxides and halides in our tests, it told rightly whether a magnet has a net moment or is an antiferromagnet in 82 of 96, made strong magnets' net moments 14% too large on average, and gave moments to 13 of 22 that have no magnetic order. Its competing phases and elements may have used any of our builds. Put on one zero, their energies agreed within 0.13 meV per atom in nine of ten, but about one magnetic run in fifty ended in another state."}, "notes": ["The moments are spins alone, and a site's is that within a sphere whose radius is about 0.4 of its atom's shortest bond.", "The polarisation is averaged over about 0.1 eV.", "r²SCAN puts the magnetic metals Cr, Fe and Co too low in energy beside many of their compounds, so one that has been made can seem unstable, most of all where that element is among its competing phases.", "r²SCAN can give a metal moments that are too large, or that the real one lacks, and can choose the wrong order."], "caution": "Some of these results are doubtful; see the notes after them.", "values": {"magnetic_order": "ferromagnetic", "kind_of_order_is_decided_in_this_method": true, "net_moment_μB_per_formula_unit": 2.0, "magnetisation_T": 0.079, "site_moments_μB": {"Co": 0.57}, "spin_polarisation_at_fermi_level_percent": 100, "whole_band_gap_of_the_insulating_spin_eV": 0.6, "list_of_orders": [{"order": "parallel spins", "energy_meV_per_magnetic_atom": 0}, {"order": "spins opposed in 1/6 of the Co–Co pairs at 4.19 Å and 1/3 at 5.92 Å (0.5 μB on Co)", "energy_meV_per_magnetic_atom": 22}, {"order": "spins opposed in 1/3 of the Co–Co pairs at 4.19 Å and 2/3 at 5.92 Å (0.3 μB on Co)", "energy_meV_per_magnetic_atom": 29}, {"order": "spins opposed in 1/3 of the Co–Co pairs at 4.19 Å and half at 5.92 Å (0.3 μB on Co)", "energy_meV_per_magnetic_atom": 29}]}, "structure": {"cell": {"a": 8.378}, "sites": [["Ba", "2a", 0, 0, 0], ["Co", "8c", 0.25, 0.25, 0.25], ["As", "24g", 0, 0.1545, 0.3494]], "relaxed_in": "r²SCAN", "starting_structure": "a guess, made by putting other elements into a known structure and scaling its cell"}, "ground_state": {"method": "r²SCAN", "program": "dft", "energy_above_hull_meV_per_atom": 58}, "notes_on_the_results": {"notes": ["By their coarse meshes of k-points, the list's energies can be several meV off.", "This is the lowest state found from seven collinear starts. The list's distances and energies, per Co, are from rougher runs with fewer k-points, on the structure relaxed from parallel spins. With the two compared states relaxed and with the full k-points, the best other state of short period (spins opposed in 1/3 of the pairs at 4.19 Å and 2/3 at 5.92 Å) lies 26 meV per Co higher. An order that turns over less often, as with two layers up and two down, or unevenly, as with one spin in four, lies closer to parallel spins, at +22 meV per Co in the rougher runs, but isn't counted as the best other state. The list leaves out the state without moments, which lies at +31.", "It is a half-metal, with its gap in the minority spin."]}}